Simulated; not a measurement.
{"defect": "interstitial O", "place": "1.7 Å into the amorphous Al₂O₃ from interface 1, amorphous HfO₂ under amorphous Al₂O₃", "stack": "amorphous HfO₂ on amorphous Al₂O₃", "series": ["interstitial O in a stack of amorphous HfO₂ on amorphous Al₂O₃, by its depth at interface 1, amorphous HfO₂ under amorphous Al₂O₃"], "model": "The clean cell has 250 atoms and is 11.0 × 11.0 Å in the plane. It repeats 12 Å of amorphous HfO₂ and 11 Å of amorphous Al₂O₃, with no vacuum. The periodic stack has 12 Å of amorphous HfO₂ and 11 Å of amorphous Al₂O₃, with two abrupt interfaces and no hydrogen. Both glasses were melted and quenched together, with walls to keep their cations from mixing, on the learned potential NEP89, and then annealed on the learned potential PET-MAD, while a restraint kept the layers from polarising along the normal. This one was chosen from 8 that r²SCAN relaxed, by their energies, gaps, built-in fields and odd coordinations. r²SCAN aged it by keeping whichever of 210 local disturbances lowered it, and relaxed its atoms and its period at a fixed area. It is one model of many possible local structures.", "method": "Plane-wave PAW DFT in our DFT code, with waves that fade out about a cutoff of 510 eV and end at 561, the one k-point (¼, ¼, ¼) and 0.01 eV of Gaussian smearing. The meta-GGA r²SCAN and the screened hybrid HSE06 each relaxed all the atoms, at a fixed lattice. The learned potential PET-MAD, which knows no charge, relaxed 78 starts near this site and proposed 32 forms. Rough neutral single points, and then the relaxed states' orbitals, suggested which charges could be stable with the Fermi level between about -0.2 and 5.7 eV on HSE06's scale below. No charge past ±4 was tried, nor past ±2 in a cell that differs from the clean one only by an O atom or an added H. r²SCAN relaxed the likeliest forms, and some that were built by rule, with the charge +2, +1, 0, −1 or −2. In each charge that it held, it also relaxed any new form among the lowest two that another learned potential found from those forms and 32 or more distortions. That search had two rounds, whose starts and forms are counted together, repeats included. The second had more and other distortions, and handed up to twice as many forms to r²SCAN. HSE06 relaxed the lowest of them and further starts, with the charge +2, +1, 0, −1 or −2. Each charge's lowest state was then solved again, in every functional, with a free spin and a search for lower electronic states. A charge counts only if it stays at the defect. Its periodic images are removed by this study's own solution of Komsa and Pasquarello's model, with a Gaussian charge and a fitted dipole between layers of calculated permittivity, lined up at the far atoms. As a check, HSE06 relaxed each state again in a cell of twice the area, without that search. A layer's band edges are calculated apart, in the same functional on a k-mesh, and lined up by the potential at its inner atoms. They are the bulk material's, and lack a thin layer's confinement, though a monolayer's are those of the lone sheet. A crystal's have r²SCAN's shift from spin–orbit coupling, which nothing else has, and a glass's lie in the tails of its bands. No energy has vibrations or temperature.", "known_errors": "Against 10 measured levels of dangling bonds at Si and SiC under SiO₂, HSE06 was 0.58 eV off on average (28% of the gap). That failed our check, as it did no better between like cases than predicting no change. On Si its +1/0 levels were on average 0.31 eV too low (28%), and its 0/−1 levels 0.13 eV too high (12%). On SiC those of a C adatom over a second-layer C, which may not be the measured centre, were 2.01 eV too high (62%). Against 46 measured levels of main-group defects in bulk crystals, placed in the middle of such stacks' channels, HSE06 gave a value for 43, and was 0.13 eV off on average (7% of the gap). That missed our marks, but beat predicting no change between like cases. Against 24 measured levels of transition metals placed likewise, HSE06 was 0.18 eV off on average (13% of the gap). That passed our check. Against 9 measured levels in insulators, which are less surely assigned, HSE06 gave a value for 7, and was 0.54 eV off on average (8% of the insulator's calculated gap), mostly too low. That missed our marks, but beat predicting no change between like cases. Against 36 measured valence offsets at insulators, HSE06 was 0.73 eV off on average (36% of their size), mostly too low. That missed our marks, but beat predicting no change between like cases. HSE06's isotropic hyperfine couplings were a median of 22% from 9 measured ones. That missed our marks, but beat predicting no change between like cases. This stack's HSE06 barrier for electrons from amorphous HfO₂ into amorphous Al₂O₃, as a mean over its interfaces, is 0.35 eV (126%) under the difference of their measured barriers on Si, and has the opposite sign, so which side's band edge is the higher is probably wrong here. A 4×4 k-mesh moved r²SCAN's formation energies of seven defects by up to 0.03 eV (about 1%) in a stack on Si that is 12 Å wide, and a Si vacancy's by 0.18 eV (about 5%) in one of 11 Å. The search for forms had one round unless the method says two, and it can miss a lower one, above all in a glass. After one round, a harder search put some charge over 0.1 eV lower in r²SCAN in 18 of 70 random defects, by 0.55 eV on average (19% of those formation energies) and up to 1.3. After two, a third round did so in 8 of 50 others, by 0.47 eV on average (23% of those formation energies) and up to 1.0. A state with fewer than two unpaired electrons had our DFT code's light search for lower electronic states, and its standard one lowered none of 180 such states. In 139 defects, VASP's r²SCAN levels on the same structures differed by 0.02 eV on average (0.8% of the first layer's HSE06 gap).", "notes": ["In HSE06's charge −2 the stack has rebonded well beyond the defect, and an atom over 5 Å away has moved by over 1 Å. Its energy and levels include that rearrangement.", "In HSE06's charge +2 and +1 the added atom has displaced one of the stack's own, which leaves O201 or O50 as the interstitial. ", "A level within about 1 eV of an edge of amorphous Al₂O₃ may be that of a carrier which the glass traps by itself, beside the defect.", "In charge +2 it lies 0.2 Å into the amorphous HfO₂ from interface 1, amorphous HfO₂ under amorphous Al₂O₃.", "In charge +1 it lies 2.8 Å into the amorphous HfO₂ from interface 1, amorphous HfO₂ under amorphous Al₂O₃.", "In charge −1 it lies 3.0 Å into the amorphous Al₂O₃ from interface 1, amorphous HfO₂ under amorphous Al₂O₃.", "In charge −2 it lies 3.2 Å into the amorphous Al₂O₃ from interface 1, amorphous HfO₂ under amorphous Al₂O₃.", "In HSE06 the conduction band of amorphous Al₂O₃ reaches into the gap of amorphous HfO₂, to 5.35 eV, so a level or a Fermi level over that lies in that band.", "In the cell of twice the area, the stack rearranged far from the defect in charge −2, so that gives no check."], "conventions": "Edges, levels and orbitals count from each functional's own valence edge of amorphous HfO₂, where that layer comes nearest to the defect. A formation energy has the Fermi level there, and exchanges atoms with O₂ molecules. Atoms keep their numbers in the clean stack. The near atoms' places count from the defect's centre, with z across the layers. Each is at its periodic image nearest that, so a bond may cross the cell's edge. An IAO charge is an atom's charge in our DFT code's intrinsic atomic orbitals. A distortion includes any shift of whole layers against each other, which so small a cell can exaggerate.", "band_edges_eV": {"HSE06": {"amorphous HfO₂": {"valence": 0.0, "conduction": 5.55}, "amorphous Al₂O₃": {"valence": -0.09, "conduction": 5.35}}, "HISS": {"amorphous HfO₂": {"valence": 0.0, "conduction": 6.36}, "amorphous Al₂O₃": {"valence": -0.17, "conduction": 6.34}}, "TASK": {"amorphous HfO₂": {"valence": 0.0, "conduction": 5.32}, "amorphous Al₂O₃": {"valence": -0.03, "conduction": 6.09}}, "r²SCAN": {"amorphous HfO₂": {"valence": 0.0, "conduction": 4.44}, "amorphous Al₂O₃": {"valence": -0.03, "conduction": 4.34}}}, "lowest held charges as the Fermi level rises through the gap of amorphous HfO₂": {"HSE06": ["+2 (with carriers in a trap beside the site)", "+1", "0", "−2"], "HISS": ["+2 (with carriers in a trap beside the site)", "+1", "0", "−2"], "TASK": ["+2 (with carriers in a trap beside the site)", "+1", "0", "−2"], "r²SCAN": ["+2 (with carriers in a trap beside the site)", "+1", "0", "−2"]}, "U = E(q+1) + E(q−1) − 2E(q), in eV, by q": {"0": {"HSE06": 1.4, "HISS": 1.54, "TASK": 1.02, "r²SCAN": 0.94}, "−1": {"HSE06": -0.86, "HISS": -0.98, "TASK": -0.58, "r²SCAN": -0.39}}, "to_add_to_HSE06's_formation_energies_eV": {"with O from amorphous Al₂O₃ that is in equilibrium with the element Al": 5.0}, "agreement_of_the_functionals": {"formation_energies_of_one_sign": "3 of 5"}, "run_times": ["r²SCAN relaxation in our DFT code, 51 runs (250 to 251 atoms): 68 to 1,836 s each on 16 vCPUs (AMD EPYC, AMD EPYC 9755, Intel Xeon, Intel Xeon 6975P-C).", "search of the defect's forms with the learned potential PET-MAD, 2 runs (251 atoms): 361 to 414 s each on 16 vCPUs (AMD EPYC).", "r²SCAN single point with a search for lower states in our DFT code, 9 runs (250 to 251 atoms): 233 to 1,084 s each on 16 vCPUs (AMD EPYC, AMD EPYC 9755, Intel Xeon).", "r²SCAN rough single points on the proposed forms in our DFT code, 4 runs (251 atoms): 150 to 210 s each on 16 vCPUs (AMD EPYC, Intel Xeon).", "relaxations with a learned potential, and not DFT, 10 runs (251 atoms): 8 to 21 s each on one shared H100.", "HSE06 relaxation in our DFT code, 6 runs (250 to 251 atoms): 497 to 1,826 s each on 16 vCPUs (AMD EPYC, Intel Xeon).", "HSE06 single point with a search for lower states in our DFT code (250 atoms): 50 s on one H200.", "HSE06 relaxation in our DFT code, 2 runs (251 atoms): 850 to 1,006 s each on 32 vCPUs (AMD EPYC).", "HSE06 single point with a search for lower states in our DFT code, 5 runs (251 atoms): 1,016 to 2,096 s each on 32 vCPUs (AMD EPYC, Intel Xeon).", "HISS single point with a search for lower states in our DFT code, 5 runs (251 atoms): 59 to 81 s each on one H100.", "HISS single point with a search for lower states in our DFT code (250 atoms): 88 s on one H200.", "TASK single point with a search for lower states in our DFT code, 5 runs (251 atoms): 15 to 18 s each on one H100.", "TASK single point with a search for lower states in our DFT code (250 atoms): 205 s on 16 vCPUs (AMD EPYC).", "HSE06 single point with a search for lower states in our DFT code, 5 runs (251 atoms): 48 to 249 s each on one H100.", "r²SCAN relaxation in our DFT code (250 atoms): 14 s on one H100.", "HSE06 relaxation in our DFT code (500 atoms): 27 s on one H200.", "HSE06 relaxation in our DFT code, 5 runs (501 atoms): 54 to 126 s each on one H100."]}